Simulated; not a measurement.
{"formula": "AlTiW2O8", "space_group": "P-1", "property": "effective masses", "method": {"name": "r²SCAN+U without spin–orbit coupling or phonons, as the bare bands' conductivity masses, averaged over each edge's carriers at 300 K", "program": "The DFT code and BoltzTraP2 26.3.1"}, "notes": ["A carrier's mass is the harmonic mean over directions.", "The distance to the next band is the least at one k-point, among the states within 0.1 eV of the edge.", "Spin–orbit coupling on its heavy atoms can change the masses markedly.", "The moments are held in their order, which a real crystal may have lost at 300 K. Another order, even of nearly the same energy, can halve or double a heavy mass.", "Values are capped at 50 mₑ. A heavier mass is only rough, and the interpolation's noise can make it far too light.", "These masses can depend strongly on the U, and with the same U two codes differed by a quarter in one of our tests. Real carriers in such a crystal may hop as small polarons, which are left out.", "Coordinates of k are in the reciprocal axes of the conventional cell.", "The remaining notes are on the crystal's structure and ground state.", "The gap in r²SCAN+U may be too narrow, but a U on Mo or W can also open a gap in a crystal that is really a metal.", "The magnetic orders were compared without spin–orbit coupling, which is strong on W, and can change which is lowest.", "r²SCAN+U can choose the wrong magnetic order, or give one to a crystal that really has none.", "With a U, an order of the d orbitals can distort a crystal far more than it really does."], "caution": "Some of these results are doubtful; see the notes after them.", "values": {"electron_mass_mₑ": 3.7, "electron_masses_by_direction_mₑ": {"at 4° from [1−10]": 1.8, "at 2° from [110]": 4.2, "along c": "over 50"}, "electron_density_of_states_mass_mₑ": 5.0, "effective_density_of_conduction_states_at_300_K_per_cm3": 2.8e+20, "conduction_bottom_at": "zone-boundary point k = (0.5, 0, 0)", "distance_to_the_next_conduction_band_of_its_spin_eV": 0.24, "hole_mass_mₑ": 13, "hole_masses_by_direction_mₑ": {"at 5° from a": 5.5, "at 19° from the normal to the ac plane": 36, "at 20° from c": 39}, "hole_density_of_states_mass_mₑ": 11, "effective_density_of_valence_states_at_300_K_per_cm3": 8.7e+20, "valence_top_at": "zone-boundary point k = (0, 0, 0.5)", "distance_to_the_next_valence_band_of_its_spin_eV": 0.09}, "structure": {"cell": {"a": 5.014, "b": 5.496, "c": 9.139, "alpha": 89.46, "beta": 89.07, "gamma": 89.05}, "sites": [["Al", "2i", 0.2453, 0.3441, 0.2504], ["Ti", "2i", 0.2491, 0.3521, 0.74], ["W", "2i", 0.2539, 0.8346, 0.001], ["W", "2i", 0.2566, 0.8469, 0.4975], ["O", "2i", 0.0774, 0.6299, 0.6449], ["O", "2i", 0.0858, 0.6076, 0.1357], ["O", "2i", 0.0949, 0.1178, 0.1112], ["O", "2i", 0.0982, 0.1288, 0.6212], ["O", "2i", 0.399, 0.1216, 0.3777], ["O", "2i", 0.4153, 0.6022, 0.3598], ["O", "2i", 0.4176, 0.1331, 0.8838], ["O", "2i", 0.4275, 0.643, 0.8646]], "relaxed_in": "r²SCAN+U (U = 1.4 eV on Ti and 3 eV on W)", "starting_structure": "a calculated one from the Materials Project"}, "ground_state": {"method": "r²SCAN+U", "program": "dft", "energy_above_hull_meV_per_atom": 45, "magnetic_order": "antiferromagnetic"}, "notes_on_the_results": {"notes": ["Electrons, whose edge lies at the zone-boundary point k = (0.5, 0, 0): 1.79 mₑ at 4° from [1−10], 4.15 at 2° from [110] and 59 along c, with a harmonic mean of 3.67. Their density-of-states mass, with all bands and valleys, is 5.03 mₑ. At the edge's own wavevector, the next band of its spin lies 0.42 eV higher. Among the states within 0.1 eV of the edge, that vertical distance falls to about 0.24 eV.", "HSE06 puts the conduction bottom at zone-boundary point k = (0.5, 0, 0.5), so the electrons' masses may differ from these.", "The remaining notes are on the crystal's structure and ground state.", "The crystal's relaxation began in space group P2/c with 24 atoms in the primitive cell, and didn't keep that symmetry.", "Against the structure on which the magnetic orders were first compared, the lowest one's relaxation strains the crystal by up to 1.1% and shifts atoms by up to 0.10 Å.", "A U works against bonds between atoms of Mo or W, and favours moments in their place. In this crystal, atoms of Mo or W have moments, and their polyhedra share edges or faces. Not all such neighbours really bond. But if these do, their moments, their couplings and the gap may be false, and a form with shorter bonds may be more stable. An oxide may also seem much more stable than it is: of 36 with such moments, the U lowered the energy above the hull in 28, and by over 100 meV per atom in 11."], "on_the_method": {"known_error": "We have no test on magnets or on bands as narrow as its electrons' and holes', whose masses depend strongly on the functional and the U, and whose real carriers often hop as small polarons."}}, "run_times": {"this_property": ["r²SCAN+U single point with band energies, 5 runs (24 atoms, 150 k-points, spin-polarised): from 65 s (bands at 98 k-points) to 1.9 min (bands at 320 k-points) on 16 vCPUs (AMD EPYC), summing to 7.4 min.", "BoltzTraP2, band interpolation and Boltzmann transport (24 atoms, 12 bands, 632 irreducible k-points): 10 s on 4 vCPUs (AMD EPYC).", "Together these used 2.0 vCPU-hours."]}}